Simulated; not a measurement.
{"formula": "YRh2Pd3", "space_group": "Cmmm", "property": "relaxed structure and formation energy", "method": {"name": "r²SCAN", "program": "dft", "known_error": "On alloys and other crystals with few anions or none in our tests, it missed measured formation enthalpies by 0.05 eV per atom and volumes by 1.5% on average. Its competing phases and elements may have used any of our builds. Put on one zero, their energies agreed within 0.13 meV per atom in nine of ten, but about one magnetic run in fifty ended in another state."}, "notes": ["The hull is built from a list of measured and predicted phases of these elements, in the same method. Most of those were relaxed by a learned potential and then loosely by DFT, which in a few left the potential's cell as it was.", "In our tests the cohesive energies of 22 transition metals missed by 0.4 eV per atom on average, and a compound carries its elements' errors in proportion.", "The states at the Fermi level are averaged over about 0.1 eV.", "A label such as Pd1 counts that element's sites, in the structure's order.", "The formation energy is relative to hcp Y (ferromagnetic in r²SCAN, unlike the real metal; the moments lower that metal by about 40 meV per Y atom), fcc Rh and fcc Pd (ferromagnetic in r²SCAN, unlike the real metal; the moments lower that metal by about 10 meV per Pd atom).", "Our list of phases has no other structure of this formula, so none was compared."], "structure": {"cell": {"a": 5.167, "b": 9.105, "c": 4.387}, "sites": [["Y", "2a", 0, 0, 0], ["Pd", "2c", 0.5, 0, 0.5], ["Pd", "4i", 0, 0.3307, 0], ["Rh", "4f", 0.25, 0.25, 0.5]], "relaxed_in": "r²SCAN", "before_relaxation": {"source": "a guess, made by putting other elements into a known structure and scaling its cell", "space_group": "Cmmm", "cell": {"a": 5.524, "b": 8.995, "c": 4.146}, "sites": [["Y", "2a", 0, 0, 0], ["Pd", "2c", 0.5, 0, 0.5], ["Pd", "4i", 0, 0.3441, 0], ["Rh", "4f", 0.25, 0.25, 0.5]]}}, "values": {"formation_energy_eV_per_atom": -0.42, "energy_above_hull_meV_per_atom": 169, "cohesive_energy_eV_per_atom": 4.97, "band_gap_eV": 0.0, "states_at_fermi_level_per_eV_per_atom": 0.81, "unenhanced_sommerfeld_coefficient_mJ_per_K2_per_mol_of_atoms": 1.92, "density_g_per_cm3": 9.88, "volume_Å3_per_atom": 17.2, "magnetic_order": "none", "dimensions_of_bonding": 3, "is_polar": false, "nearest_neighbours_Å": {"Rh–Rh": 2.58, "Rh–Pd": 2.62, "Y–Pd": 3.01}, "neighbours": {"Y": "10 Pd (6 at 3.01 and 4 at 3.39 Å) and 8 Rh at 3.41 Å", "Pd1": "4 Rh at 2.62 Å, 4 Pd at 2.68 Å and 4 Y at 3.39 Å [distorted icosahedron]", "Pd2": "4 Rh at 2.65 Å, 5 Pd (2 at 2.68, 2 at 2.97 and 1 at 3.08 Å) and 3 Y at 3.01 Å", "Rh": "2 Rh at 2.58 Å, 6 Pd (2 at 2.62 and 4 at 2.65 Å) and 4 Y at 3.41 Å [distorted icosahedron]"}, "lowest_mixture_of_other_formulas": [{"formula": "YPd3", "space_group": "Pm-3m", "share_of_atoms": 0.667, "formation_energy_eV_per_atom": -0.883, "structure_is_from": "the Materials Project"}, {"formula": "Rh", "share_of_atoms": 0.333}], "energy_above_that_mixture_meV_per_atom": 169}, "notes_on_the_results": {"notes": ["DFT reaches this structure both by itself and after a learned potential has taken the relaxation's first steps. No distortion of lower symmetry was looked for, except any that an order of spins or orbitals brings, so the crystal may be unstable against one.", "No lower state came from starting with parallel or opposed spins. The first, coarse run had moments, which died in the relaxation."]}, "run_times": {"relaxation_and_ground_state": ["The learned potential PET-MAD, first guess at the structure, which DFT may not use (6 atoms): 9 s on 4 vCPUs (AMD EPYC).", "r²SCAN single point, 20 runs: from 7 s (6 atoms, 90 k-points, spin-polarised) to 42 s (12 atoms, 168 k-points, spin-polarised, light settings) on 4 vCPUs (AMD EPYC), summing to 6.0 min.", "r²SCAN relaxation, 3 runs (6 atoms): from 10 s (840 k-points, 4 steps) to 14 s (360 k-points, spin-polarised, 6 steps) on 16 vCPUs (AMD EPYC), summing to 37 s.", "r²SCAN relaxation, 2 runs (6 atoms): 10 s (144 k-points, 4 steps) and 12 s (175 k-points, 5 steps) on 4 vCPUs (AMD EPYC).", "r²SCAN single point with band energies (6 atoms, 504 k-points, bands at 361 k-points): 9 s on 16 vCPUs (Intel Xeon).", "Together these used 38 vCPU-minutes."]}}